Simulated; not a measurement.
{"formula": "Hg2(AsO4)F", "space_group": "C2/c", "property": "point defect", "of": {"defect": "Si on As's site"}, "method": {"name": "DD-RSH-CAM supercell at one k-point, with the atoms held where r²SCAN left them after a search in PBEsol, and corrected for its size", "program": "VASP 6.6.1, with our DFT code for the band gap and the permittivities, and pydefect 0.10.1 for the correction", "known_error": "Four deep acceptors' levels were 0.4 to 1.2 eV deeper than measured."}, "notes": ["Charges from +1 to −1 were calculated, in a supercell of 96 atoms whose images lie 11.8 Å apart. There, at one mean-value k-point, away from Γ, VASP relaxed seven defect structures with PBEsol, and then, with r²SCAN, the best at each charge that the defect held. A relaxation stops, often at its first step in the second functional, once it is predicted to gain under 4 meV more in the first or 8 meV in the second, and that gain is counted. One that runs out of steps may have up to 50 meV left. The size correction (after Kumagai and Oba) uses a static permittivity of 10.7 to 15.9 by axis.", "Only the nearest neighbours are listed, so longer bonds may be left out.", "In our tests on nine oxides of Zn, Cd or main-group metals, DD-RSH-CAM's gap was always wider than the measured one, by 0.7 eV on average. So this gap may be too wide, and levels may lie nearer one edge or both than is given.", "The remaining notes are on the crystal's structure and ground state.", "The gap in r²SCAN is typically 20 to 30% too narrow, by our tests."], "caution": "Some of these results are doubtful; see the notes after them.", "values": {"host_band_gap_eV": 3.75, "stable_charges": [0, -1], "further_charges_may_be_stable": true, "transition_levels": [{"charges": "0/-1", "above_valence_band_eV": 1.56, "below_conduction_band_eV": 2.19}]}, "structure": {"cell": {"a": 14.915, "b": 6.748, "c": 11.815, "beta": 124.04}, "sites": [["Hg", "8f", 0.0527, 0.2473, 0.4868], ["Hg", "8f", 0.1518, 0.3871, 0.8414], ["As", "8f", 0.1777, 0.1076, 0.3053], ["O", "8f", 0.0852, 0.0593, 0.1381], ["O", "8f", 0.1358, 0.2995, 0.3575], ["O", "8f", 0.1878, 0.0847, 0.904], ["O", "8f", 0.2034, 0.3414, 0.6752], ["F", "8f", 0.0124, 0.4147, 0.8913]], "relaxed_in": "r²SCAN", "starting_structure": "a guess, made by putting other elements into another crystal's structure, and relaxing or resizing it with learned potentials"}, "ground_state": {"method": "r²SCAN", "program": "our DFT code", "energy_above_hull_meV_per_atom": 0, "magnetic_order": "none"}, "notes_on_the_results": {"notes": ["VASP then ran DD-RSH-CAM on three of the defect's structures and on the perfect cell, with the atoms held. Those are the states that were stable in r²SCAN or might become so, and the hybrid hasn't tested any other charge. The valence-band top is the perfect cell's highest level, moved by r²SCAN's step from its k-point to the true top, and the gap of 3.7 eV is DD-RSH-CAM's by our DFT code. These values leave out spin–orbit coupling, which narrows the ground state's gap by 0.05 eV. DD-RSH-CAM's share of exact exchange falls from 100% at short range to 26% at long range, which is the inverse of the crystal's electronic permittivity, and is half way between at 0.4 Å.", "As the Fermi level rises through the gap, the defect's charge goes from 0 to −1. (0/−1) lies 1.56 eV above the valence-band top and 2.19 eV below the conduction-band bottom. No positive state was found to be stable in the gap (but no starting structure put a second hole into the first one's distortion).", "Counting from the valence-band top, the study from r²SCAN's energies, in HSE06's gap of 2.2 eV, has (0/−1) at 0.74 eV. That puts (0/−1) 1.47 eV below HSE06's conduction-band bottom. That study's energy at a charge of 0 isn't plain r²SCAN's, whose self-interaction tends to spread a carrier. The trapped hole's energy is taken from its orbital, as calculated in the same structure without that carrier.", "At a charge of −1, it has 4 O at 1.63 Å, where As had 4 O at 1.69 Å. At a charge of 0, with one unpaired electron and 91% of the atoms' spin on two O, it has 4 O at 1.61 to 1.65 Å, where As had 4 O at 1.69 Å.", "At a charge of 0, DD-RSH-CAM leaves a force of 1.6 eV/Å, net of any in the perfect cell, on an atom, so that state might gain up to some tenths of an eV by relaxing. With self-interaction taken out, the study in r²SCAN traps a hole 0.74 eV from the valence-band top, at a charge of 0. Methods can differ by half an eV or more on such a carrier, even on one structure."]}, "run_times": {"this_property": ["Our DFT code, r²SCAN DFPT permittivity and Born charges with their ground state (32 atoms, 60 k-points, further k-points of its own for the field's response): 4.3 min on 16 vCPUs (Intel Xeon).", "Our DFT code, RPA@r²SCAN dielectric matrix at one q-point with its ground state (32 atoms, 3 k-points, 2,056 empty bands, 150 eV screening cutoff): 2.5 min on 16 vCPUs (Intel Xeon).", "Our DFT code, DD-RSH-CAM single point (32 atoms, 45 k-points): 4.5 min on 32 vCPUs (Intel Xeon).", "Our DFT code, DD-RSH-CAM's screened stand-in single point with band energies (32 atoms, 45 k-points, bands at 1 k-point): 7.1 min on 32 vCPUs (Intel Xeon).", "Our DFT code, r²SCAN single point (32 atoms, 24 k-points): 27 s on 4 vCPUs (Intel Xeon).", "Our DFT code, r²SCAN single point (32 atoms, 72 k-points): 18 s on 16 vCPUs (Intel Xeon).", "Our DFT code, HSE06 single point with band energies (32 atoms, 45 k-points, bands at 1 k-point): 8.7 min on 32 vCPUs (Intel Xeon).", "Our DFT code, r²SCAN single point with band energies (32 atoms, 45 k-points, bands at 4 k-points): 13 s on 16 vCPUs (AMD EPYC).", "Our DFT code, r²SCAN DFPT Γ-point phonons, permittivity and Born charges with their ground state (32 atoms, 60 k-points, further k-points of its own for the field's response): 14 min on 16 vCPUs (Intel Xeon).", "pydefect, finite-size charge corrections, 14 runs: 2 to 3 s each on 4 vCPUs, summing to 31 s.", "Its runs, timed or not, include those on the perfect crystal, and the semilocal search for the defect's structures."]}}